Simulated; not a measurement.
{"formula": "Ti3MnFe2", "space_group": "P4/mmm", "property": "surface energy and work function", "of": {"face": "(1 0 0)", "termination": "half a plane of MnFe2, with 3 Ti at 1.48 Å beneath it as cut"}, "method": {"name": "r²SCAN on a slab", "program": "dft"}, "notes": ["The cut leaves half of one plane on each side, and a face that ends in a whole plane can have very different values.", "The cut breaks 30.5 Ti–Fe (2.55 to 2.56 Å), 15.2 Ti–Mn (2.57 Å), 11.4 Fe–Fe (2.92 to 2.95 Å), 11.4 Ti–Ti (2.95 Å) and 3.8 Mn–Mn (2.95 Å) bonds per nm², for the two new faces together.", "The slab is bare and stoichiometric. A learned potential (PET-OMat) chose its cut and starting positions, from which r²SCAN relaxed it.", "The remaining notes are on the crystal's structure and ground state.", "r²SCAN puts the magnetic metals Cr, Fe and Co too low in energy beside many of their compounds, so one that has been made can seem unstable, most of all where that element is among its competing phases.", "r²SCAN can give a metal moments that are too large, or that the real one lacks, and can choose the wrong order."], "caution": "Some of these results are doubtful; see the notes after them.", "values": {"surface_energy_J_per_m2": null, "work_function_eV": null}, "structure": {"cell": {"a": 2.95, "c": 8.902}, "sites": [["Ti", "1a", 0, 0, 0], ["Ti", "2g", 0, 0, 0.3309], ["Mn", "1d", 0.5, 0.5, 0.5], ["Fe", "2h", 0.5, 0.5, 0.1638]], "relaxed_in": "r²SCAN", "starting_structure": "a calculated one from the Alexandria database", "slab": {"atoms": 48, "thickness_A": 11.8, "surface_cell": {"a": 2.95, "b": 17.8, "gamma": 90.0}}}, "ground_state": {"method": "r²SCAN", "program": "dft", "energy_above_hull_meV_per_atom": 10, "magnetic_order": "ferromagnetic"}, "notes_on_the_results": {"notes": ["The slab, or the cell that it's set against, may not have kept the crystal's state of spins and orbitals. So its figures are unreliable, and none is given as a value."], "on_the_method": {"known_error": "None applies, since it gives no value."}}, "run_times": {"this_property": ["The learned potential PET-OMat, first guess at the structure, which DFT may not use (6 atoms): 10 s on 4 vCPUs (AMD EPYC).", "The learned potential PET-OMat, screening and relaxations of candidate slabs, 4 runs (at most 96 atoms): from 20 s (1 face) to 2.3 min (14 faces) on 16 vCPUs, summing to 3.7 min.", "r²SCAN relaxation in a fixed cell, 4 runs (spin-polarised, cell with vacuum): from 49 s (12 atoms, 169 k-points, 5 steps) to 2.6 min (48 atoms, 39 k-points, 8 steps) on 16 vCPUs, summing to 6.4 min.", "r²SCAN single point, 8 runs (spin-polarised): from 16 s (6 atoms, 2,888 k-points) to 2.9 min (48 atoms, 76 k-points, cell with vacuum) on 16 vCPUs, summing to 12 min.", "Together these used 5.9 vCPU-hours.", "These runs were for 4 cuts of its faces together."]}}